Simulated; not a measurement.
{"formula": "Fe2HBr6", "space_group": "P-1", "property": "effective masses", "method": {"name": "r²SCAN+U+rVV10 without spin–orbit coupling or phonons, as the bare bands' conductivity masses, averaged over each edge's carriers at 300 K", "program": "The DFT code and BoltzTraP2 26.3.1"}, "notes": ["A carrier's mass is the harmonic mean over directions.", "The distance to the next band is the least at one k-point, among the states within 0.1 eV of the edge.", "The moments are held in their order, which a real crystal may have lost at 300 K. Another order, even of nearly the same energy, can halve or double a heavy mass.", "Values are capped at 50 mₑ. A heavier mass is only rough, and the interpolation's noise can make it far too light.", "These masses can depend strongly on the U, and with the same U two codes differed by a quarter in one of our tests. Real carriers in such a crystal may hop as small polarons, which are left out.", "The remaining notes are on the crystal's structure and ground state.", "In our tests on five chlorides and bromides, the gap in r²SCAN with a U was up to 1.5 eV too narrow.", "r²SCAN+U+rVV10 can choose the wrong magnetic order, or give one to a crystal that really has none.", "With a U, an order of the d orbitals can distort a crystal far more than it really does."], "caution": "Some of these results are doubtful; see the notes after them.", "structure": {"cell": {"a": 6.718, "b": 8.725, "c": 8.884, "alpha": 84.85, "beta": 83.89, "gamma": 83.8}, "sites": [["Fe", "2i", 0.1882, 0.1292, 0.2844], ["Fe", "2i", 0.3077, 0.7203, 0.894], ["H", "2i", 0.2553, 0.7676, 0.2674], ["Br", "2i", 0.1318, 0.6354, 0.1244], ["Br", "2i", 0.1344, 0.9558, 0.7909], ["Br", "2i", 0.138, 0.293, 0.479], ["Br", "2i", 0.3585, 0.5434, 0.7165], ["Br", "2i", 0.3613, 0.8633, 0.3601], ["Br", "2i", 0.3758, 0.2097, 0.038]], "relaxed_in": "r²SCAN+U+rVV10 (U = 2.5 eV on Fe)", "starting_structure": "a calculated one from the Alexandria database"}, "values": {"electron_mass_mₑ": 43, "electron_masses_by_direction_mₑ": {"at 6° from the normal to the bc plane": 18, "along b": "over 50", "normal to the ab plane": "over 50"}, "electron_density_of_states_mass_mₑ": 15, "effective_density_of_conduction_states_at_300_K_per_cm3": 1.4e+21, "distance_to_the_next_conduction_band_of_its_spin_eV": 0.0, "hole_mass_mₑ": 44, "hole_masses_by_direction_mₑ": {"at 4° from b": 19, "at 4° from a": "over 50", "at 3° from the normal to the ab plane": "over 50"}, "hole_density_of_states_mass_mₑ": 10, "effective_density_of_valence_states_at_300_K_per_cm3": 8.1e+20, "distance_to_the_next_valence_band_of_its_spin_eV": 0.06}, "ground_state": {"method": "r²SCAN+U+rVV10", "program": "dft", "energy_above_hull_meV_per_atom": 88, "magnetic_order": "antiferromagnetic", "kind_of_order_is_decided_in_this_method": false}, "notes_on_the_results": {"notes": ["Electrons: 17.9 mₑ at 6° from the normal to the bc plane, 80 along b and 1700 normal to the ab plane, with a harmonic mean of 43.5. Their density-of-states mass, with all bands and valleys, is 14.8 mₑ. At the edge's own wavevector, the next band of its spin lies 0.01 eV higher. Among the states within 0.1 eV of the edge, that vertical distance falls to zero.", "Holes: 19.0 mₑ at 4° from b, 73 at 4° from a and 460 at 3° from the normal to the ab plane, with a harmonic mean of 43.9. Their density-of-states mass, with all bands and valleys, is 10.1 mₑ. At the edge's own wavevector, the next band of its spin lies 0.17 eV lower. Among the states within 0.1 eV of the edge, that vertical distance falls to about 0.06 eV.", "The magnetic cell is twice as large as the crystal's primitive cell. That folds the bands, so the next band can be the same one, brought from another wavevector.", "The remaining notes are on the crystal's structure and ground state.", "The crystal's relaxation began in space group C2/c with 18 atoms in the primitive cell, and didn't keep that symmetry.", "The magnetic order is undecided, since the lowest states are too close to rank with confidence.", "The gap depends on the order: in r²SCAN+U+rVV10 and on the same k-points, another state, with a net moment of 1.0 μB per formula unit, has a gap that is 0.07 eV narrower."], "on_the_method": {"known_error": "We have no test on magnets or on bands as narrow as its electrons' and holes', whose masses depend strongly on the functional and the U, and whose real carriers often hop as small polarons."}}, "run_times": {"this_property": ["r²SCAN+U+rVV10 single point with band energies, 6 runs (36 atoms, 48 k-points, spin-polarised): from 2.2 min (bands at 31 k-points) to 5.6 min (bands at 151 k-points) on 16 vCPUs (Intel Xeon), summing to 26 min.", "BoltzTraP2, band interpolation and Boltzmann transport (36 atoms, 36 bands, 142 irreducible k-points): 6 s on 4 vCPUs (AMD EPYC).", "Together these used 7.0 vCPU-hours."]}}